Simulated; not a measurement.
{"material": "amorphous SiO₂/largely crystalline HfO₂ with an oxide layer of 50% Ga and 50% Sn, at 3.6×10¹⁴ cations/cm²", "family": "thinner and thicker dipole layers between amorphous silica and largely crystalline hafnia", "design": {"dopant": "Sn", "codopant": "Ga", "share": 50, "cations": 4}, "added_cations_1e14_per_cm2": {"Ga": 1.81, "Sn": 1.81}, "method": "Learned potentials made this structure. NEP89 quenched the two films, and PET-MAD relaxed them, and then, with every mass set to 25 u, melted the middle of the stack at 5000 K, held it at 3200 K for 4.5 ps, cooled it to 1400 K in 9 ps and then to 100 K, and relaxed it. r²SCAN at 500 eV (PAW, Γ point, dipole correction) then relaxed it for up to 12 steps, towards 0.12 eV/Å. Atoms tagged 0 stayed where the potentials put them, and those tagged 2 moved as one body. The undoped stacks' and crystalline oxides' values were calculated beforehand in the DFT code, with the same PAW files. A threshold shift is the vacuum step of a blank, which is the same stack with a layer of HfO₂, less this stack's. The blank's layer has as many cations as this one. What HSE06 adds to the blank is taken from a blank with eight. No cell was tested for whether bonds still join the silica to the hafnia.", "check_against_measurements": "At this dose the method failed its check. With La, Al and Y, mean shifts from the blank were 0.165 V off, where predicting no shift gives 0.166, though the three came out in the measured order. From the stack with no layer, which wasn't the check's zero, they were 0.05 V off. The measured values were interpolated or scaled from other doses, and the other elements and quantities are unchecked at this one. No measured shift was compared for Ga. No measured shift was compared for Sn.", "limits": "There is no silicon channel, gate metal or fixed charge, and the layer was put at the interface by hand. The potentials have no explicit long-range electrostatics. PET-MAD's energies favour large dipoles more than r²SCAN's do, so it probably exaggerates differences between layers. The slab's free faces can set its gap. The melt's height is fixed by an assumed volume for each oxide, which the added thickness mostly repeats.", "note": "This is one small glass. Its step scatters from glass to glass by 0.6 to 1.2 V, depending on the layer, so only the mean of many is a prediction. A state's shares are as the DFT code divides it among the atoms, and another division would give other shares.", "zero_of_the_shifts": "The blank only adds HfO₂ to HfO₂, which should shift nothing, yet its vacuum step lies 0.21 ± 0.05 V from that of the stack with no layer, for an unknown cause. So the zero of these shifts is unsure by about that much, and those from the blank were mostly more negative than the measured ones.", "threshold_shift_of_all_cells_V": {"mean": 0.028, "standard_error": 0.079, "cells": 119, "mean_from_the_stack_with_no_layer": 0.277}, "r2SCAN": {"vacuum_step_hafnia_less_silica_eV": -1.701, "slab_gap_eV": 3.202, "highest_filled_state_shares": {"Si": 0.02, "O": 0.96, "Hf": 0.01, "Sn": 0.0, "Ga": 0.01}, "lowest_empty_state_shares": {"Si": 0.04, "O": 0.55, "Hf": 0.05, "Sn": 0.36, "Ga": 0.01}, "threshold_shift_V": -0.515, "largest_force_left_eV_per_angstrom": 0.069, "dopants": {"Ga": {"effective_coordination_number": 3.78, "oxygen_bond_angstrom": 1.845, "share_of_its_oxygens_on_Si": 0.62, "share_of_its_oxygens_on_Hf": 0.5}, "Sn": {"effective_coordination_number": 4.9, "oxygen_bond_angstrom": 2.056, "share_of_its_oxygens_on_Si": 0.36, "share_of_its_oxygens_on_Hf": 0.64}}, "Si_O_Si_bridges": 40, "oxygens_on_one_Si": 17, "O_O_bonds": 0}, "structure_from_the_learned_potentials": {"cell_angstrom": [10.5, 10.5, 28.0], "elements": "Si O Si Si Si O O Si O O Si O O O O O Si O Si O O O O Si O Si Si O O O O Si O O O Si Si Si O O O Si Si Si Si O Si O O O O O O Si O O Si O O O O O O O O O Si O O Si O O Hf Hf O O O O Hf O Hf O O O O O O O Hf O O O O Hf Hf O O O Hf Hf O O Hf Hf O O O Hf O O O O O O O Hf Hf O Hf O O O O O O O O Hf O Hf O Hf Hf O O Hf O Hf O Hf O Hf Hf O O O O Sn Sn O Ga O Ga O O", "tags": "00010100000110000111010101100011010000111011011010101100001101001110101121222121112211121121222212212221221122112221221111221112121121122122111111111111111", "positions_angstrom": [[4.517, 4.554, 6.324], [3.075, 4.313, 7.017], [4.161, 9.939, 6.341], [9.244, 8.886, 12.988], [8.043, 7.101, 6.407], [4.328, 0.261, 10.318], [4.951, 3.144, 5.667], [3.866, 0.668, 8.822], [1.1, 3.578, 8.684], [8.564, 9.489, 8.772], [5.426, 1.963, 6.684], [7.235, 2.964, 11.84], [0.414, 3.2, 14.745], [9.339, 2.092, 8.412], [1.422, 2.11, 6.577], [8.844, 5.83, 5.81], [1.598, 0.598, 7.157], [4.885, 8.059, 11.049], [4.068, 9.453, 11.268], [8.511, 8.992, 11.506], [9.036, 8.365, 6.469], [4.092, 3.435, 12.168], [6.899, 2.22, 7.25], [9.041, 6.035, 14.345], [2.257, 0.732, 8.636], [4.924, 6.427, 11.113], [9.032, 10.006, 10.318], [7.51, 6.721, 7.904], [4.508, 1.939, 8.038], [8.569, 0.456, 6.515], [0.334, 8.681, 12.69], [1.154, 9.754, 11.774], [5.689, 4.797, 7.431], [3.424, 5.814, 11.323], [2.621, 10.382, 6.122], [6.006, 6.187, 8.203], [9.541, 4.578, 6.526], [8.461, 1.982, 7.031], [2.499, 9.073, 11.184], [5.689, 5.98, 9.761], [0.16, 10.115, 10.516], [9.264, 9.726, 7.305], [3.097, 4.679, 12.502], [3.238, 4.242, 17.416], [1.624, 3.633, 7.131], [8.962, 10.284, 13.798], [8.672, 2.407, 11.478], [5.227, 0.574, 5.869], [5.838, 5.734, 12.348], [0.638, 4.596, 6.266], [1.519, 4.196, 12.529], [5.017, 7.252, 7.482], [8.472, 0.98, 10.745], [4.973, 9.512, 14.183], [9.304, 4.631, 8.159], [4.519, 5.859, 5.333], [5.155, 7.275, 5.856], [0.322, 10.137, 7.35], [9.618, 2.399, 16.627], [4.508, 10.004, 12.723], [6.736, 7.377, 5.472], [9.529, 4.992, 13.163], [4.384, 8.617, 5.434], [4.37, 9.854, 7.981], [8.781, 7.552, 13.791], [9.568, 3.455, 10.576], [0.119, 3.771, 13.247], [8.979, 3.137, 6.009], [5.389, 5.88, 16.453], [10.008, 3.449, 9.044], [3.578, 5.432, 13.887], [7.547, 5.592, 14.945], [3.636, 2.956, 21.147], [1.904, 6.694, 18.402], [8.879, 1.546, 20.662], [3.638, 1.584, 22.621], [1.889, 4.074, 20.845], [10.398, 0.294, 18.693], [0.137, 2.96, 21.142], [7.209, 2.845, 19.042], [5.509, 1.829, 18.51], [2.002, 3.114, 17.288], [5.384, 1.546, 20.661], [3.634, 6.844, 22.592], [10.231, 5.871, 15.423], [0.26, 8.017, 18.978], [9.708, 2.403, 12.795], [1.891, 9.331, 20.833], [5.37, 6.754, 18.418], [5.982, 0.112, 14.818], [7.136, 4.405, 22.665], [0.005, 2.778, 19.041], [3.633, 4.402, 22.667], [0.139, 8.214, 21.113], [5.384, 5.552, 22.231], [8.885, 4.071, 20.85], [7.134, 7.972, 18.976], [3.642, 9.64, 22.651], [8.889, 0.29, 22.239], [7.305, 9.266, 17.375], [5.384, 4.072, 20.855], [0.138, 4.405, 22.66], [7.139, 8.211, 21.117], [1.678, 1.649, 18.651], [0.136, 6.844, 22.585], [5.382, 6.799, 20.639], [2.17, 10.39, 17.908], [8.887, 6.418, 18.497], [5.394, 9.329, 20.836], [1.888, 6.804, 20.635], [4.651, 3.468, 17.014], [3.615, 2.432, 19.109], [7.134, 1.586, 22.622], [0.14, 9.642, 22.651], [0.138, 1.585, 22.612], [8.826, 1.583, 18.385], [3.64, 8.212, 21.115], [7.134, 6.845, 22.594], [6.895, 4.401, 16.644], [3.644, 8.001, 18.875], [5.487, 8.414, 17.081], [8.872, 10.485, 16.649], [8.88, 6.801, 20.636], [7.143, 9.641, 22.656], [6.94, 5.509, 18.448], [3.674, 5.327, 18.627], [0.866, 0.09, 15.558], [1.888, 5.552, 22.224], [5.853, 3.689, 14.485], [7.134, 2.958, 21.148], [8.79, 4.727, 17.208], [5.379, 6.049, 14.43], [8.886, 5.552, 22.226], [1.854, 8.09, 16.912], [5.498, 7.996, 14.215], [5.391, 0.29, 22.24], [1.892, 1.548, 20.66], [0.242, 4.308, 16.604], [8.889, 9.329, 20.834], [1.892, 0.29, 22.237], [6.762, 2.312, 16.632], [0.212, 9.345, 17.362], [3.592, 9.286, 17.125], [0.254, 5.532, 18.386], [3.533, 9.55, 15.049], [3.343, 1.882, 14.736], [8.947, 7.994, 17.181], [9.744, 1.137, 15.05], [5.154, 1.907, 15.422], [4.684, 0.572, 17.175], [5.825, 3.733, 12.575], [2.241, 5.363, 16.693], [2.323, 0.445, 14.404], [1.561, 0.473, 12.756], [7.098, 0.295, 18.592]]}, "structure_after_r2SCAN": {"cell_angstrom": [10.5, 10.5, 28.0], "elements": "Si O Si Si Si O O Si O O Si O O O O O Si O Si O O O O Si O Si Si O O O O Si O O O Si Si Si O O O Si Si Si Si O Si O O O O O O Si O O Si O O O O O O O O O Si O O Si O O Hf Hf O O O O Hf O Hf O O O O O O O Hf O O O O Hf Hf O O O Hf Hf O O Hf Hf O O O Hf O O O O O O O Hf Hf O Hf O O O O O O O O Hf O Hf O Hf Hf O O Hf O Hf O Hf O Hf Hf O O O O Sn Sn O Ga O Ga O O", "tags": "00010100000110000111010101100011010000111011011010101100001101001110101121222121112211121121222212212221221122112221221111221112121121122122111111111111111", "positions_angstrom": [[4.517, 4.554, 6.324], [3.075, 4.313, 7.017], [4.161, 9.939, 6.341], [9.113, 8.936, 12.89], [8.043, 7.101, 6.407], [4.316, 0.305, 10.318], [4.951, 3.144, 5.667], [3.866, 0.668, 8.822], [1.1, 3.578, 8.684], [8.564, 9.489, 8.772], [5.426, 1.963, 6.684], [7.153, 2.993, 11.773], [0.48, 3.623, 14.652], [9.339, 2.092, 8.412], [1.422, 2.11, 6.577], [8.844, 5.83, 5.81], [1.598, 0.598, 7.157], [4.863, 8.137, 11.028], [4.06, 9.527, 11.294], [8.444, 8.975, 11.392], [9.036, 8.365, 6.469], [3.957, 3.537, 11.929], [6.899, 2.22, 7.25], [8.834, 6.153, 14.275], [2.257, 0.732, 8.636], [4.855, 6.51, 11.046], [9.015, 10.02, 10.28], [7.51, 6.721, 7.904], [4.508, 1.939, 8.038], [8.569, 0.456, 6.515], [0.227, 8.769, 12.69], [1.082, 9.794, 11.742], [5.689, 4.797, 7.431], [3.334, 5.942, 11.179], [2.621, 10.382, 6.122], [6.006, 6.187, 8.203], [9.541, 4.578, 6.526], [8.461, 1.982, 7.031], [2.49, 9.132, 11.293], [5.666, 6.013, 9.748], [0.142, 10.074, 10.436], [9.264, 9.726, 7.305], [2.961, 4.77, 12.309], [3.023, 4.262, 17.489], [1.624, 3.633, 7.131], [8.76, 10.365, 13.597], [8.609, 2.445, 11.47], [5.227, 0.574, 5.869], [5.738, 5.785, 12.271], [0.638, 4.596, 6.266], [1.366, 4.341, 12.27], [5.017, 7.252, 7.482], [8.496, 0.997, 10.769], [4.822, 9.566, 14.182], [9.304, 4.631, 8.159], [4.519, 5.859, 5.333], [5.155, 7.275, 5.856], [0.322, 10.137, 7.35], [9.336, 2.641, 16.236], [4.579, 10.142, 12.699], [6.736, 7.377, 5.472], [9.391, 5.16, 13.073], [4.384, 8.617, 5.434], [4.37, 9.854, 7.981], [8.57, 7.655, 13.702], [9.558, 3.455, 10.585], [0.05, 4.013, 13.177], [8.979, 3.137, 6.009], [5.21, 6.039, 16.321], [10.008, 3.449, 9.044], [3.406, 5.472, 13.726], [7.352, 5.662, 14.847], [3.316, 3.332, 20.892], [1.654, 6.907, 18.206], [8.559, 1.922, 20.407], [3.318, 1.96, 22.366], [1.569, 4.45, 20.59], [10.026, 0.624, 18.382], [-0.183, 3.336, 20.888], [6.873, 3.217, 18.751], [5.222, 2.096, 18.3], [1.781, 3.147, 16.98], [5.064, 1.922, 20.406], [3.314, 7.22, 22.337], [9.971, 6.078, 15.402], [-0.101, 8.33, 18.743], [9.586, 2.536, 12.88], [1.571, 9.707, 20.578], [5.104, 7.027, 18.209], [5.834, 0.082, 14.988], [6.816, 4.781, 22.411], [-0.318, 3.111, 18.703], [3.313, 4.778, 22.412], [-0.181, 8.59, 20.858], [5.064, 5.928, 21.976], [8.565, 4.447, 20.596], [6.808, 8.348, 18.723], [3.322, 10.016, 22.396], [8.569, 0.666, 21.984], [6.945, 9.575, 17.049], [5.064, 4.448, 20.6], [-0.182, 4.78, 22.405], [6.819, 8.587, 20.862], [1.277, 1.862, 18.401], [-0.184, 7.22, 22.33], [5.062, 7.175, 20.384], [1.806, 10.571, 17.786], [8.641, 6.743, 18.281], [5.074, 9.705, 20.581], [1.568, 7.18, 20.38], [4.482, 3.651, 16.863], [3.26, 3.027, 18.821], [6.814, 1.962, 22.368], [-0.18, 10.018, 22.396], [-0.182, 1.961, 22.357], [8.468, 1.905, 18.012], [3.32, 8.588, 20.86], [6.814, 7.22, 22.339], [6.693, 4.589, 16.655], [3.339, 8.294, 18.678], [5.126, 8.64, 16.852], [8.564, 10.756, 16.374], [8.56, 7.177, 20.381], [6.823, 10.017, 22.402], [6.718, 5.848, 18.337], [3.498, 5.612, 18.49], [0.631, 0.332, 15.364], [1.568, 5.928, 21.969], [5.671, 3.742, 14.29], [6.814, 3.334, 20.893], [8.564, 4.896, 17.166], [5.193, 6.08, 14.315], [8.566, 5.928, 21.971], [1.551, 8.291, 16.698], [5.261, 8.031, 14.131], [5.071, 0.666, 21.985], [1.572, 1.924, 20.405], [0.035, 4.471, 16.512], [8.569, 9.705, 20.579], [1.572, 0.666, 21.982], [6.586, 2.456, 16.477], [-0.117, 9.574, 17.13], [3.245, 9.509, 16.969], [-0.025, 5.843, 18.278], [3.304, 9.691, 14.884], [3.249, 2.005, 14.475], [8.604, 8.281, 16.903], [9.484, 1.29, 14.761], [4.985, 2.058, 15.279], [4.294, 0.842, 17.057], [5.685, 3.79, 12.402], [1.984, 5.425, 16.746], [2.139, 0.624, 14.257], [1.397, 0.616, 12.613], [6.794, 0.596, 18.331]]}, "run_times": ["melt and quench of 2 cells with the learned potential PET-MAD, 64 runs (155 atoms): 1,915 to 4,981 s each on 4 vCPUs (AMD EPYC, Intel Xeon).", "r²SCAN relaxation, 128 runs (155 atoms): 108 to 999 s each on 16 vCPUs (AMD EPYC, Intel Xeon).", "HSE06 single point, 4 runs (155 atoms): 549 to 798 s each on 16 vCPUs (AMD EPYC, Intel Xeon)."]}